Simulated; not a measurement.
{"formula": "C24H24MnN6O10", "space_group": "P-1", "property": "magnetocrystalline anisotropy and orbital moments", "method": {"name": "r²SCAN with spin–orbit coupling, in the projected form, by second variation", "program": "dft", "known_error": "On insulators with first-row d³ or high-spin d⁵ ions in our tests, it missed the measured anisotropy by up to 0.35 meV per magnetic atom. On eight of those in the DFT code, second variation missed by up to 0.13 meV, which was half of that crystal's measured value, and gave the wrong sign for one with a tiny anisotropy. r²SCAN has no unique form for spins that can tilt. On 60 random magnets with small cells, in the DFT code but with older PAW data and coarser k-meshes, the spin–orbit part in its multicollinear form, which we trust less, differed from the projected form's by a median of 21%, and had the other sign for 6. In the projected form, second variation came within 10% of self-consistent runs for 56 of the 58 of those that had both."}, "notes": ["These values belong to the calculated collinear order, which may well not be the real one, and another order would have others.", "The anisotropy is for 0 K, and includes the dipolar energy.", "The remaining notes are on the crystal's structure and ground state.", "Without a U, the gap in r²SCAN+rVV10 of a compound with moments on an open d shell can be several times too narrow.", "r²SCAN+rVV10 can choose the wrong magnetic order, or give one to a crystal that really has none."], "caution": "Some of these results are doubtful; see the notes after them.", "values": {"anisotropy_constant_MJ_per_m3": 0.0022, "anisotropy_energy_meV_per_magnetic_atom": 0.0082, "easy_axis": "[−0.21 1 −0.83]", "hard_axis": "[1 0.13 −0.20]", "direction_is_clear_of_the_known_error": false, "spin_magnetisation_T": 0.1}, "structure": {"cell": {"a": 7.311, "b": 8.94, "c": 10.068, "alpha": 74.75, "beta": 71.91, "gamma": 81.34}, "sites": [["N", "2i", 0.0759, 0.848, 0.8467], ["N", "2i", 0.2304, 0.5439, 0.5696], ["N", "2i", 0.3452, 0.1953, 0.8229], ["H", "2i", 0.0469, 0.0251, 0.674], ["H", "2i", 0.1146, 0.6547, 1.0031], ["H", "2i", 0.1317, 0.8586, 0.4996], ["H", "2i", 0.164, 0.7886, 0.2071], ["H", "2i", 0.2019, 0.4718, 0.8434], ["H", "2i", 0.2924, 0.4402, 0.6134], ["H", "2i", 0.2854, 0.5795, 0.16], ["H", "2i", 0.2828, 0.2496, 0.5568], ["H", "2i", 0.3349, 0.8788, 0.094], ["H", "2i", 0.3963, 0.3676, 0.03], ["H", "2i", 0.3985, 0.0415, 0.4266], ["H", "2i", 0.4523, 0.0989, 0.1634], ["Mn", "1a", 0, 0, 0], ["C", "2i", 0.0815, 0.9012, 0.708], ["C", "2i", 0.1196, 0.6954, 0.8908], ["C", "2i", 0.1291, 0.8086, 0.6099], ["C", "2i", 0.1688, 0.5938, 0.8015], ["C", "2i", 0.1749, 0.6495, 0.6567], ["C", "2i", 0.2055, 0.5628, 0.4369], ["C", "2i", 0.279, 0.4304, 0.3662], ["C", "2i", 0.3094, 0.4612, 0.2178], ["C", "2i", 0.3121, 0.2781, 0.4412], ["C", "2i", 0.3718, 0.3426, 0.1454], ["C", "2i", 0.3754, 0.1598, 0.3678], ["C", "2i", 0.4049, 0.1913, 0.2203], ["O", "2i", 0.1242, 0.6821, 0.3801], ["O", "2i", 0.1734, 0.1834, 0.8252], ["O", "2i", 0.2025, 0.8557, 0.1101], ["O", "2i", 0.4082, 0.1148, 0.9231], ["O", "2i", 0.4466, 0.2877, 0.7216]], "relaxed_in": "r²SCAN+rVV10", "starting_structure": "a measured one from the Crystallography Open Database"}, "ground_state": {"method": "r²SCAN+rVV10", "program": "dft", "energy_above_hull_meV_per_atom": 302, "magnetic_order": "ferromagnetic", "kind_of_order_is_decided_in_this_method": false}, "notes_on_the_results": {"notes": ["Spin–orbit coupling is added to the collinear state by second variation. In r²SCAN the spin moments within atomic spheres are Mn 4.26 μB. Without spin–orbit coupling, and on a rough k-mesh, the gap is about 1.7 eV.", "The easiest direction comes out as [−0.21 1 −0.83]. Spins along [−0.41 0.99 1] cost 0.0082 meV per magnetic atom more, and along [1 0.13 −0.20], the hardest, 0.0203. The barrier between the first two is K = 0.0022 MJ/m³. K is less than semilocal functionals usually miss by in an insulator, so which direction is easier isn't settled.", "In meV per magnetic atom, the energy along [−0.41 0.99 1] less that along [−0.21 1 −0.83] is made of +0.0029 from spin–orbit coupling in second variation and +0.0053 from the dipolar fields between the atoms (without a sample's shape). Half the change in each element's spin–orbit energy is N −0.0019, H +0.0000, Mn +0.0084, C −0.0010, O −0.0029. That splits what two elements cause together equally between them, and would add up to the first part if second order were exact.", "Orbital moments projected on orthogonalised (Löwdin) atomic orbitals are all under 0.002 μB.", "The anisotropy field 2|K|/M would be 0.057 T and the hardness 0.54, but no field, magnetic hardness or energy product is given as a value, since K's sign isn't settled.", "The dipolar part is summed over the spin density of the run without spin–orbit coupling. It leaves out each atom's field on itself, taking an atom to be all the points that lie nearest to it. With touching spheres as the atoms, it would be +0.0014 meV per magnetic atom, in place of +0.0053.", "In its projected form, r²SCAN sees the spin density only along the direction that is being tested, so a tilt of the spins away from that direction has no exchange field.", "The finest k-mesh has 144 points, with a smearing of 0.05 eV. The directions are compared by their free energies at that smearing. The PAW data and the cutoff, of 594 eV, are the defaults of the DFT code.", "The remaining notes are on the crystal's structure and ground state.", "Its volume ends 6% smaller than in the measured structure from which it began. The calculation leaves out thermal and zero-point expansion.", "The magnetic order is undecided, since the lowest states are too close to rank with confidence. The spins lie 7.3 Å or more apart and hardly couple, so they would be paramagnetic at all but the lowest temperatures."]}, "run_times": {"this_property": ["r²SCAN single point (65 atoms, 18 k-points, spin-polarised): 79 s on 8 vCPUs (Intel Xeon).", "NumPy and SciPy, dipolar sum over the spin density: 2.4 min on 8 vCPUs (Intel Xeon).", "r²SCAN single point with force-theorem magnetic anisotropy, continued from the converged state, 2 runs (65 atoms, 18 k-points, spin-polarised): 3.2 min and 12 min (144-point k-mesh for the non-self-consistent bands) on 8 vCPUs (Intel Xeon).", "Together these used 2.5 vCPU-hours."]}}